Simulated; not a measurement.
{"formula": "Sc2O2Te", "space_group": "I4/mmm", "property": "band gap under pressure", "method": {"name": "r²SCAN, from cells of slightly less and more volume with the shape and atoms relaxed, at 0 K", "program": "dft", "known_error": "In our tests of r²SCAN on nine mostly stiff crystals without moments, the gap's dE/d ln V was on average 1.0 eV from the measured one and its dE/dP 7 meV per GPa, though a soft crystal's error per GPa can be many times that."}, "notes": ["The slopes leave out spin–orbit coupling, which can change them."], "caution": "Some of these results are doubtful; see the notes after them.", "values": {"gap_slope_with_pressure_meV_per_GPa": -0.5, "gap_slope_with_log_volume_eV": 0.05, "least_direct_gap_slope_with_log_volume_eV": -3.91, "hydrostatic_bulk_modulus_GPa": 95.5}, "structure": {"cell": {"a": 3.712, "c": 11.776}, "sites": [["Sc", "4e", 0, 0, 0.3325], ["O", "4d", 0, 0.5, 0.25], ["Te", "2a", 0, 0, 0]], "relaxed_in": "r²SCAN", "starting_structure": "a calculated one from the Alexandria database"}, "ground_state": {"method": "r²SCAN", "program": "dft", "energy_above_hull_meV_per_atom": 47, "band_gap_eV": 0.36, "band_gap_with_spin_orbit_eV": 0.36, "magnetic_order": "none"}, "notes_on_the_results": {"notes": ["With 1% less and more volume (steps of 0.01 in ln V), and the shape and atoms relaxed, the pressure changes by +0.98 and −0.93 GPa, which is a bulk modulus of 95.5 GPa. Each 1% of volume changes a by 0.27% and c by 0.46%.", "The r²SCAN gap changes by −1 meV when squeezed and by 0 meV when stretched, so dE/d ln V is 0.05 eV and dE/dP is −0.5 meV per GPa.", "The least direct gap changes by +38 meV when squeezed and by −40 meV when stretched, so its dE/d ln V is −3.91 eV and its dE/dP is 41.0 meV per GPa.", "A slope of under 1 eV in the volume is within the method's error, so even its sign is unsure.", "The remaining notes are on the crystal's structure and ground state.", "Learned potentials relaxed some other structures of this formula and put them higher, and DFT didn't calculate them, so one may still be lower.", "In r²SCAN, a gap as narrow as this crystal's is often half the real one, or less."]}, "run_times": {"this_property": ["r²SCAN relaxation in a fixed cell, 5 runs (5 atoms, 512 k-points): from 8 s (1 step) to 14 s (3 steps) on 4 vCPUs (AMD EPYC), summing to 54 s.", "r²SCAN single point with band energies, 3 runs (5 atoms, 288 k-points, bands at 51 k-points): 6 to 8 s each on 4 vCPUs (AMD EPYC), summing to 21 s.", "Together these used 5.0 vCPU-minutes."]}}